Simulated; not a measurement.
{"formula": "Nb4Cr3Ru", "space_group": "Pmmm", "property": "optical response and colour of a metal", "method": {"name": "r²SCAN", "program": "dft", "known_error": "In our tests on 21 metals, its reflectance near 633 nm missed the measured one by 4 percentage points in the median, but by 19 to 28 in copper, TiN and AuAl₂, and in an earlier test by 38 in VN."}, "notes": ["The spectrum is that of independent particles, without local fields or spin–orbit coupling. The free electrons' damping isn't calculated, but taken as 0.1 eV. The transitions between bands are smeared by 0.1 eV, and their lifetimes, which would smooth peaks and dips, are left out.", "A reflectance is a flat surface's at normal incidence, and the colour is that of its mirror reflection in daylight. They and ε are means over polarisations. The film is free-standing and has that mean ε, and the sunlight is AM1.5G. The sphere is far smaller than the wavelength, and a value for a range is a mean over photon energy.", "These are the figures of the magnetic order that is given, and can change much with that order. The plasma energy and colour can be far off if the moments are false.", "The lowest plasmon is taken as the first energy at which ε₁ rises through zero with an ε₂ under 2, or under 5 if that zero is sharp. The strongest peak of energy loss can lie far higher. Over 8 eV ε₁ often grazes zero, so the plasmon can be many eV wide, and another zero could have counted. Its energy hasn't been tested against measurement.", "The remaining notes are on the crystal's structure and ground state.", "r²SCAN puts the magnetic metals Cr, Fe and Co too low in energy beside many of their compounds, so one that has been made can seem unstable, most of all where that element is among its competing phases.", "r²SCAN can give a metal moments that are too large, or that the real one lacks, and can choose the wrong order."], "values": {"unscreened_plasma_energy_of_free_electrons_eV": 5.52, "least_unscreened_plasma_energy_over_polarisations_eV": 5.01, "polarisation_of_plasmon_and_onset": "along a", "lowest_plasmon_eV": 11.01, "interband_onset_eV": null, "reflectance_percent": {"450 nm": 60, "550 nm": 61, "633 nm": 58, "650 nm": 58}, "permittivity_at_633_nm": {"ε1": 9.6, "ε2": 33}, "interband_ε2": {"0.5 eV": 51, "0.75 eV": 32, "1 eV": 27, "1.25 eV": 31, "1.5 eV": 31, "2 eV": 33, "3 eV": 27, "5 eV": 17}, "colour_CIELAB": {"L*": 82, "a*": -2, "b*": 0, "C*": 2}, "sunlight_absorbed_by_an_opaque_piece_percent": 38, "daylight_through_a_10_nm_film_percent": 12, "width_of_hyperbolic_range_eV": 0.0, "absorption_of_a_small_sphere_in_water_um2_per_um3": {"400 to 700 nm": 8.0, "700 to 1350 nm": 4.1}, "mean_interband_ε2_from_800_to_2500_nm": 32}, "structure": {"cell": {"a": 3.11, "b": 4.438, "c": 8.747}, "sites": [["Nb", "1a", 0, 0, 0], ["Nb", "1c", 0, 0, 0.5], ["Nb", "2r", 0, 0.5, 0.244], ["Cr", "1f", 0.5, 0.5, 0], ["Cr", "2s", 0.5, 0, 0.2503], ["Ru", "1h", 0.5, 0.5, 0.5]], "relaxed_in": "r²SCAN", "starting_structure": "a guess, made by putting other elements into a known structure and scaling its cell"}, "ground_state": {"method": "r²SCAN", "program": "dft", "energy_above_hull_meV_per_atom": 126, "magnetic_order": "ferromagnetic"}, "notes_on_the_results": {"notes": ["The free electrons' plasma energy is 5.52 eV (5.8 along a, 5.7 along b and 5.0 along c). The plasmon is given for light polarised along a, where the crystal conducts best. That polarisation's ε₁ first rises through zero at 1.00 eV, but with an ε₂ of 30 that is too damped to count as a plasmon. The lowest zero that is sharp, or has little loss, is the plasmon at 11.01 eV.", "Up to 8 eV, the mean ε₂ of the transitions between bands has a local peak of 36 at 2.2 eV. For light polarised along a, the ε₂ of the transitions between bands is already over 1 at 0.3 eV, the lowest energy that is looked at, so no onset is given. A clear window, in which it stays under 1 just above the plasmon, is looked for only where the plasmon lies under 5 eV.", "The absorption of a small sphere of it in water has no strong, clear peak between 0.5 and 5 eV, but rises to 27 μm² per μm³ by 5 eV. The sphere's plasmon needs ε₁ near −3.5 and a small ε₂.", "From 2.43 eV to 2.89 eV, ε₁ is negative for one polarisation and positive for another, and that is the widest of several such stretches. But to count as hyperbolic it has to be larger in size than ε₂ in both, and no such range is 0.05 eV wide. Within that stretch it comes nearest at 2.60 eV, where ε is −0.86 + 30i along a, 2.3 + 30i along b and −1.4 + 31i along c."]}, "run_times": {"this_property": ["r²SCAN single point with independent-particle optics (8 atoms, 704 k-points, 352-point k-mesh for the optics, 136 bands, k·p interpolation between the k-points, spin-polarised): 67 s on 16 vCPUs (AMD EPYC)."]}}